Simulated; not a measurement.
{"formula": "TiNBr", "space_group": "Pmmn", "property": "lattice thermal conductivity", "of": {"temperature_K": 300}, "method": {"name": "the phonons' Boltzmann equation with three-phonon, four-phonon and isotope scattering, and wave-like tunnelling between branches, on forces from r²SCAN+rVV10", "program": "The DFT code, phono3py 4.13 and FourPhonon 1.3, with our own scripts for the force constants", "known_error": "In our test of r²SCAN+rVV10 near 300 K on 14 crystals of layers or chains, and none of molecules, it was typically a factor of 1.4 from the measured value, and mostly too high."}, "notes": ["The crystal is taken as perfectly ordered, and any mixing of its elements on one kind of site, as in a solid solution, would usually lower the conductivity, and greatly if their masses differ widely.", "The conductivity is a mean over directions, for the perfect lattice as it is at 0 K, whether or not that survives to this temperature.", "The force constants were fitted to the forces in 156 randomly displaced supercells, with Born charges found by perturbation theory with r²SCAN.", "Across weak bonds the value is the least sure: in three layered crystals, other random supercells moved it by 11 to 24%, and the ratio of the best direction to the worst by up to 37%.", "The strongest bonds set the cubic forces' share, which says little of a loosely held atom.", "The carriers' medians are weighted by the heat that each mode carries, and that of the free path needn't be the product of the other two. These medians follow whichever modes still carry the heat, so more scattering can raise them.", "The carriers' speed along a direction is only its part that way, and the figures that name no direction are of the mean.", "Branches are counted from the lowest at each wavevector.", "The phonons' mesh has 1,995 wavevectors, and a listed mode's share of the heat is that of all its equivalent wavevectors together. The modes nearest Γ also stand for the longer waves that the mesh misses, so their shares, and those of the lowest frequencies, depend on the mesh.", "Tunnelling between branches is in the conductivity, and is left out of the shares of the heat and of the medians.", "The grains' walls are taken to scatter every phonon. The values by axis within one grain have the bulk crystal's tunnelling.", "Wavevectors q are in the reciprocal axes of the conventional cell."], "caution": "The crystal's structure or ground state is in some doubt; see the notes after the results.", "structure": {"origin_choice": 2, "cell": {"a": 3.354, "b": 3.913, "c": 8.333}, "sites": [["Ti", "2a", 0.25, 0.25, 0.0903], ["N", "2b", 0.25, 0.75, 0.041], ["Br", "2b", 0.25, 0.75, 0.6718]], "relaxed_in": "r²SCAN+rVV10", "starting_structure": "a measured one from the Crystallography Open Database"}, "values": {"conductivity_W_per_m_K": 10, "conductivity_by_axis_W_per_m_K": {"a": 18, "b": 12, "c": 1.3}, "isotopically_pure_conductivity_W_per_m_K": 11, "conductivity_in_100_nm_grains_W_per_m_K": 6.7, "conductivity_by_axis_within_one_100_nm_grain_W_per_m_K": {"a": 11, "b": 8.1, "c": 0.63}, "frequency_below_which_heat_is_carried_in_100_nm_grains_cm-1": {"50%": 111, "90%": 478}, "percent_of_heat_by_the_lowest_three_branches_in_100_nm_grains": 42, "lattice_thermal_diffusivity_mm2_per_s": 5.7, "isochoric_heat_capacity_MJ_per_m3_K": 1.83, "heat_carriers": {"median_free_path_nm": 37, "median_speed_km_per_s": 3.3, "median_lifetime_ps": 13, "percent_of_heat_capacity_that_carries_half_the_heat": 2.4}, "heat_carriers_along_the_best_direction": {"median_speed_km_per_s": 3.4, "median_lifetime_ps": 11, "percent_of_heat_capacity_that_carries_half_the_heat": 1.1}, "heat_carriers_along_the_worst_direction": {"median_speed_km_per_s": 1.6, "median_lifetime_ps": 59, "percent_of_heat_capacity_that_carries_half_the_heat": 0.06}, "frequency_below_which_heat_is_carried_cm-1": {"50%": 70, "90%": 367}, "percent_of_heat_by_frequency_cm-1": {"0 to 100": 62, "100 to 200": 21, "200 to 300": 4, "300 to 400": 3, "400 to 500": 4, "500 to 600": 4, "over 600": 2}, "percent_of_heat_by_branch": {"1": 14, "2": 16, "3": 28, "4": 13, "5": 4, "6": 3, "7 to 18": 22}, "modes_that_carry_the_most_heat": [{"branch": 3, "at": "q = (1/19, 0, 1/7)", "equivalent_wavevectors": 4, "frequency_cm-1": 37, "speed_km_per_s": 6.5, "lifetime_ps": 71, "percent_of_heat": 3.6}, {"branch": 3, "at": "q = (1/19, 0, 0)", "equivalent_wavevectors": 2, "frequency_cm-1": 36, "speed_km_per_s": 6.7, "lifetime_ps": 120, "percent_of_heat": 3.5}, {"branch": 2, "at": "q = (1/19, 0, 0)", "equivalent_wavevectors": 2, "frequency_cm-1": 23, "speed_km_per_s": 4.0, "lifetime_ps": 190, "percent_of_heat": 1.9}, {"branch": 3, "at": "q = (1/19, 1/15, 1/7)", "equivalent_wavevectors": 8, "frequency_cm-1": 50, "speed_km_per_s": 4.7, "lifetime_ps": 40, "percent_of_heat": 1.9}, {"branch": 2, "at": "q = (0, 1/15, 1/7)", "equivalent_wavevectors": 4, "frequency_cm-1": 27, "speed_km_per_s": 3.8, "lifetime_ps": 100, "percent_of_heat": 1.8}, {"branch": 2, "at": "q = (0, 1/15, 0)", "equivalent_wavevectors": 2, "frequency_cm-1": 25, "speed_km_per_s": 4.1, "lifetime_ps": 140, "percent_of_heat": 1.8}, {"branch": 2, "at": "q = (1/19, 0, 1/7)", "equivalent_wavevectors": 4, "frequency_cm-1": 25, "speed_km_per_s": 3.7, "lifetime_ps": 96, "percent_of_heat": 1.6}, {"branch": 3, "at": "q = (1/19, 0, 2/7)", "equivalent_wavevectors": 4, "frequency_cm-1": 41, "speed_km_per_s": 5.9, "lifetime_ps": 46, "percent_of_heat": 1.5}], "heat_capacity_weighted_anharmonic_linewidth_percent_of_frequency": 2.0, "cubic_forces_at_classical_thermal_displacements_percent_of_harmonic": 14, "four_phonon_percent_of_heat_carrying_phonons_scattering": 10, "tunnelling_percent_of_conductivity": 2}, "ground_state": {"method": "r²SCAN+rVV10", "program": "dft", "energy_above_hull_meV_per_atom": 0, "magnetic_order": "none"}, "notes_on_the_results": {"notes": ["The conductivity would be 17% higher without four-phonon scattering, and 5% lower in the relaxation-time approximation.", "Our own correction for the longest sound waves, which phono3py's mesh samples poorly, gives 9% of the conductivity.", "By the fitted force constants, the lowest optical mode at Γ is 69 cm⁻¹, moving the atoms mostly along b, with 100% of its kinetic energy on Br; and the lowest mode of the waves that double the cell, at q = (0, 0, 1/2), is 25 cm⁻¹, moving the atoms mostly along b, with 49% of its kinetic energy on Br, 39% on Ti and 11% on N. Under 40 cm⁻¹ the fit can be off by tens of cm⁻¹, and can hide a weak instability.", "A separate calculation of its harmonic spectrum, by frozen waves, found no imaginary mode at its own wavevectors.", "The remaining notes are on the crystal's structure and ground state.", "At its size, the gap in r²SCAN+rVV10 is typically 20 to 40% too narrow, by our tests, and can be under half the real one."]}, "run_times": {"this_property": ["Drawing of randomly displaced supercells: 1 s on 4 vCPUs (Intel Xeon).", "r²SCAN+rVV10 single point, 152 runs: from 5 s (18 atoms, 20 k-points) to 80 s (30 atoms, 20 k-points) on 4 vCPUs, summing to 44 min.", "r²SCAN+rVV10 single point, 8 runs: from 4 s (24 atoms, 20 k-points) to 10 s (30 atoms, 12 k-points) on 16 vCPUs, summing to 56 s.", "r²SCAN DFPT permittivity and Born charges with their ground state (6 atoms, 210 k-points, 1,666-point k-mesh for the density and further k-points of its own for the field's response): 2.7 min on 4 vCPUs (Intel Xeon 6975P-C).", "phono3py and FourPhonon, phonon Boltzmann transport with three-phonon scattering and randomly sampled four-phonon processes, after a fit of force constants to given forces (6 atoms, 1,995 three-phonon q-points): 3.4 min on 16 vCPUs (AMD EPYC).", "Together these used 4.2 vCPU-hours."]}}